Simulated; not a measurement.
{"formula": "Eu2AtBr3", "space_group": "P6_3mc", "property": "refractive index and optical absorption", "method": {"name": "r²SCAN+rVV10 by independent particles, moved to HSE06's gap, without excitons, local fields, phonons or spin–orbit coupling", "program": "dft", "known_error": "We have no test on magnets, and in our tests on 54 other crystals with direct gaps over 1.2 eV, it missed the refractive index measured below the gap by 3% on average."}, "notes": ["Spin–orbit coupling, which is left out, narrows the band gap by an estimated 0.24 eV, and may move the onsets by as much.", "The onsets share the error of HSE06's gap. In our tests on three rock-salt chalcogenides of divalent europium, HSE06's gap was 1 to 1.5 eV narrower than the measured one, and we have no test on its other compounds.", "The remaining notes are on the crystal's structure and ground state.", "Nearly all the compounds of At from which the hull is built are copies of like elements' compounds, so a missing competing phase is likelier than usual.", "r²SCAN can make the volume of a compound of divalent Eu 5% too small. Spin–orbit coupling, left out unless a result names it, is strong in At. In our r²SCAN tests it raised four astatides' formation energies by 0.2 eV per At atom, lowered KAtF₄'s by as much, and narrowed the astatides' gaps by up to 0.9 eV.", "r²SCAN puts europium's filled 4f states too high, so the real gap may be much wider than r²SCAN's.", "With spin–orbit coupling a gap in r²SCAN+rVV10 is usually too narrow, so it needn't be nearer the real one than the gap without.", "r²SCAN+rVV10 can choose the wrong magnetic order, or give one to a crystal that really has none."], "caution": "Some of these results are doubtful; see the notes after them.", "values": {"refractive_index_at_long_wavelengths": 1.87, "electronic_permittivity": 3.49, "refractive_index_at_589_nm": 1.93, "refractive_index_at_589_nm_by_polarisation": {"across c": 1.96, "along c": 1.86}, "birefringence_at_long_wavelengths": 0.077, "birefringence_at_589_nm": 0.105, "abbe_number": 16, "onset_of_direct_absorption_at_1_per_μm_eV": 3.13, "onset_above_band_gap_eV": 0.04, "onset_of_direct_absorption_at_10_per_μm_eV": 3.49, "direct_absorption_at_589_nm_per_μm": 0, "efficiency_of_an_ideal_solar_cell_0.5_μm_thick_by_direct_absorption_percent": 3.2}, "structure": {"cell": {"a": 4.537, "c": 25.394}, "sites": [["Eu", "2b", "1/3", "2/3", 0], ["Eu", "2b", "1/3", "2/3", 0.2668], ["At", "2b", "1/3", "2/3", 0.5802], ["Br", "2a", 0, 0, 0.2069], ["Br", "2a", 0, 0, 0.4414], ["Br", "2b", "1/3", "2/3", 0.8276]], "relaxed_in": "r²SCAN+rVV10", "starting_structure": "a guess, made by putting other elements into another crystal's structure, with its cell estimated from like compounds, by learned potentials and a fit to DFT's volumes"}, "ground_state": {"method": "r²SCAN+rVV10", "program": "dft", "energy_above_hull_meV_per_atom": 62, "magnetic_order": "ferromagnetic", "kind_of_order_is_decided_in_this_method": false}, "notes_on_the_results": {"notes": ["Every transition is moved up by 2.00 eV, which makes the least direct gap 3.12 eV, as in HSE06. The band gap in HSE06 is 3.09 eV, and without phonons nothing is absorbed between the two.", "The transition across r²SCAN+rVV10's least direct gap, at M, is weak: its Kane energy 2|p|²/m is 0.13 eV, as a mean over polarisations (0.19 across c and 0.00 along c). That is summed over the 2 transitions within about 0.03 eV of the lowest. The first transition at that point whose mean Kane energy is 1 eV or more lies 2.91 eV higher.", "Some polarisation reaches 1 per μm at 3.12 eV, and at 3.24 eV all of them do, a spread of 0.12 eV. By axis, it is first reached at 3.12 eV across c and 3.24 eV along c.", "Up to 10 eV, the mean ε₂, smoothed by 0.1 eV, has a peak of 1.5 at 3.7 eV.", "Sunlight (AM1.5G) offers 1.4 mA/cm² above the band gap of 3.09 eV, of which a film 500 nm thick on a mirror, with no reflection at its front, absorbs 1.2. With only the radiative loss of a perfect absorber with that gap, a film's efficiency would be 3.2%. That is as uncertain as the absorption near the edge.", "The shift exceeds the gap that it corrects, so the strength of the absorption near the edge is uncertain. Where that absorption is strong, the index is uncertain too, even at long wavelengths. In a magnet one shift for all transitions is crude, and those within an ion's own shell, which colour many such crystals, are missing. Local fields would lower the index and the absorption most for light polarised perpendicular to its layers. In our tests on four layered semiconductors, that index less the one within the layers was 0.2 to 0.6 too high, so a large birefringence may be half the real one, and a small one many times too small or of the wrong sign. If p, d or f levels of At form a band edge, spin–orbit coupling mixes them, which can brighten a weak or forbidden transition, though not one that parity forbids, and can shrink the spread between polarisations. r²SCAN+rVV10 misplaces the f levels of Eu, so the transitions from or to them are unreliable.", "The remaining notes are on the crystal's structure and ground state.", "The magnetic order is undecided, since the lowest states are too close to rank with confidence.", "The gap depends on the order: in r²SCAN+rVV10 and on the same k-points, another state, with opposed spins and no net moment, has a gap that is 0.05 eV wider."]}, "run_times": {"this_property": ["HSE06 single point with band energies (12 atoms, 25 k-points, bands at 6 k-points, spin-polarised): 2.7 min on 16 vCPUs (Intel Xeon).", "r²SCAN+rVV10 single point with independent-particle optics, 2 runs (12 atoms, 128 k-points, spin-polarised): 2.1 min (1 k-point for the optics, 69 empty bands) and 16 min (125 empty bands, k·p interpolation between the k-points) on 16 vCPUs (Intel Xeon).", "Together these used 5.5 vCPU-hours."]}}